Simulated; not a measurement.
{"formula": "CsNaFeO3", "space_group": "Cmcm", "property": "effective masses", "method": {"name": "r²SCAN+U without spin–orbit coupling or phonons, as the bare bands' conductivity masses, averaged over each edge's carriers at 300 K", "program": "The DFT code and BoltzTraP2 26.3.1"}, "notes": ["A carrier's mass is the harmonic mean over directions.", "The distance to the next band is the least at one k-point, among the states within 0.1 eV of the edge.", "The masses are averaged over magnetic domains.", "The moments are held in their order, which a real crystal may have lost at 300 K. Another order, even of nearly the same energy, can halve or double a heavy mass.", "Values are capped at 50 mₑ. A heavier mass is only rough, and the interpolation's noise can make it far too light.", "These masses can depend strongly on the U, and with the same U two codes differed by a quarter in one of our tests. Real carriers in such a crystal may hop as small polarons, which are left out.", "The remaining notes are on the crystal's structure and ground state.", "In our tests on oxides, the gap in r²SCAN with a U missed measured ones by 0.5 eV on average, and was about as often too wide as too narrow.", "r²SCAN+U can choose the wrong magnetic order, or give one to a crystal that really has none."], "caution": "Some of these results are doubtful; see the notes after them.", "values": {"electron_mass_mₑ": 2.5, "electron_masses_by_direction_mₑ": {"along c": 0.85, "along a": 28, "along b": "over 50"}, "electron_density_of_states_mass_mₑ": 12, "effective_density_of_conduction_states_at_300_K_per_cm3": 1.1e+21, "distance_to_the_next_conduction_band_of_its_spin_eV": 0.0, "hole_mass_mₑ": 6.1, "hole_masses_by_direction_mₑ": {"along c": 2.6, "along b": 12, "along a": 41}, "hole_density_of_states_mass_mₑ": 11, "effective_density_of_valence_states_at_300_K_per_cm3": 8.7e+20, "distance_to_the_next_valence_band_of_its_spin_eV": 0.0}, "structure": {"cell": {"a": 5.913, "b": 11.185, "c": 5.54}, "sites": [["Cs", "4c", 0, 0.2339, 0.25], ["Na", "4c", 0, 0.9167, 0.25], ["Fe", "4c", 0, 0.542, 0.25], ["O", "4c", 0, 0.7042, 0.25], ["O", "8e", 0.2919, 0, 0]], "relaxed_in": "r²SCAN+U (U = 2.5 eV on Fe)", "starting_structure": "a calculated one from the Alexandria database"}, "ground_state": {"method": "r²SCAN+U", "program": "dft", "energy_above_hull_meV_per_atom": 59, "magnetic_order": "antiferromagnetic"}, "notes_on_the_results": {"notes": ["Electrons: 0.85 mₑ along c, 28.2 along a and over 270 along b, with a harmonic mean of 2.46. Their density-of-states mass, with all bands and valleys, is 12.4 mₑ. Two bands of one spin meet at the edge, to within 5 meV.", "The gap of these bands, 0.37 eV, is well under HSE06's, 1.58, but HSE06 can overstate the gaps of such compounds, so either may be the nearer.", "The real crystal may be a metal, without these band edges.", "The magnetic cell is twice as large as the crystal's primitive cell. That folds the bands, so the next band can be the same one, brought from another wavevector.", "The remaining notes are on the crystal's structure and ground state.", "Against the structure on which the magnetic orders were first compared, the lowest one's relaxation strains the crystal by up to 1.1% and shifts atoms by up to 0.05 Å."], "on_the_method": {"known_error": "We have no test on magnets or on bands as narrow as its holes', whose masses depend strongly on the functional and the U, and whose real carriers often hop as small polarons."}}, "run_times": {"this_property": ["r²SCAN+U single point with band energies, 7 runs (24 atoms, 128 k-points, spin-polarised): from 32 s (bands at 2 k-points) to 2.0 min (bands at 320 k-points) on 16 vCPUs, summing to 9.9 min.", "BoltzTraP2, band interpolation and Boltzmann transport (24 atoms, 18 bands, 800 irreducible k-points): 31 s on 4 vCPUs (AMD EPYC).", "Together these used 2.7 vCPU-hours."]}}